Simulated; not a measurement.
{"formula": "ZnGeO3", "space_group": "Amm2", "property": "relaxed structure and formation energy", "method": {"name": "r²SCAN", "program": "dft", "known_error": "On oxides and halides in our tests, it missed measured formation enthalpies by 0.07 eV per atom and volumes by 1% on average. Its competing phases and elements may have used one too. Put on one zero, their energies agreed within 0.13 meV per atom in nine of ten, but about one magnetic run in fifty ended in another state."}, "notes": ["A learned potential took the relaxation's first steps, and DFT finished it. No distortion of lower symmetry was looked for, except any that an order of spins or orbitals brings, so the crystal may be unstable against one.", "The hull is built from a list of measured and predicted phases of these elements, in the same method. Most of those were relaxed by a learned potential and then loosely by DFT, which in a few left the potential's cell as it was.", "A label such as O1 counts that element's sites, in the structure's order.", "The formation energy is relative to hcp Zn, diamond Ge and O₂ molecules.", "The gap of an oxide of Zn, Cd, In or tetravalent Sn in r²SCAN is often half the real one."], "values": {"formation_energy_eV_per_atom": -1.686, "energy_above_hull_meV_per_atom": 87, "cohesive_energy_eV_per_atom": 4.46, "band_gap_eV": 2.03, "gap_is_direct": true, "least_direct_gap_eV": 2.03, "density_g_per_cm3": 4.35, "volume_Å3_per_atom": 14.19, "magnetic_order": "none", "dimensions_of_bonding": 3, "is_polar": true, "nearest_neighbours_Å": {"Ge–O": 1.72, "Zn–O": 2.01}, "neighbours": {"Zn": "5 O (4 at 2.01 and 1 at 2.11 Å) [ZnO₅ square pyramid]", "Ge": "4 O (2 at 1.72 and 2 at 1.81 Å) [GeO₄ tetrahedron, angles 107 to 117°]", "O1": "2 Ge at 1.81 Å (112° apart) and 1 Zn at 2.11 Å", "O2": "1 Ge at 1.72 Å and 2 Zn at 2.01 Å"}, "shortest_distances_of_other_pairs_Å": {"Zn–Zn": 3.0, "Ge–Ge": 3.0, "Zn–Ge": 3.36}, "lowest_mixture_of_other_formulas": [{"formula": "Zn2GeO4", "space_group": "P4_122", "share_of_atoms": 0.7, "formation_energy_eV_per_atom": -1.753, "structure_is_from": "Alexandria"}, {"formula": "GeO2", "space_group": "P4_2/mnm", "share_of_atoms": 0.3, "formation_energy_eV_per_atom": -1.818, "structure_is_from": "the Materials Project"}], "energy_above_that_mixture_meV_per_atom": 87}, "structure": {"cell": {"a": 3.005, "b": 5.567, "c": 8.483}, "sites": [["Zn", "2a", 0, 0, 0], ["Ge", "2b", 0.5, 0, 0.3674], ["O", "2a", 0, 0, 0.2485], ["O", "4e", 0.5, 0.2358, 0.9731]], "relaxed_in": "r²SCAN", "before_relaxation": {"source": "a calculated one from the Alexandria database", "space_group": "Amm2", "cell": {"a": 3.05, "b": 5.624, "c": 8.655}, "sites": [["Zn", "2a", 0, 0, 0], ["Ge", "2b", 0.5, 0, 0.3674], ["O", "2a", 0, 0, 0.2488], ["O", "4e", 0.5, 0.2359, 0.9724]]}}, "notes_on_the_results": {"notes": ["Through its 5 O, Zn shares edges with 2 Zn, and corners with 6 Ge. Through its 4 O, Ge shares corners with 6 Zn and 2 Ge (Ge–O–Ge 112°).", "Another structure of this formula, one from the Materials Project in space group R-3, lies 71 meV per atom below the crystal. That structure has a formation energy of −1.757 eV per atom and 9.9 Å³ per atom, and is listed with 10 atoms in its primitive cell. On its own mesh of k-points, that structure's gap is 3.2 eV in r²SCAN. The Materials Project or the COD lists a sample in that space group.", "The Zn₂GeO₄ in the mixture lies 8 meV per atom below a measured form, which is in space group R-3 (COD 9014631).", "No moments survive from a start with parallel spins.", "The band gap is direct, at Γ."]}, "run_times": {"relaxation_and_ground_state": ["The learned potential PET-MAD, first guess at the structure, which DFT may not use (5 atoms): 12 s on 4 vCPUs (AMD EPYC).", "r²SCAN single point, 2 runs (5 atoms): 8 s (120 k-points, spin-polarised) and 11 s (540 k-points) on 4 vCPUs (AMD EPYC).", "r²SCAN relaxation (5 atoms, 120 k-points, 6 steps): 7 s on 4 vCPUs (AMD EPYC).", "r²SCAN single point with band energies, 2 runs (5 atoms, 120 k-points): 5 s (bands at 11 k-points) and 10 s (bands at 139 k-points) on 4 vCPUs (AMD EPYC).", "Together these used 3.5 vCPU-minutes."]}}